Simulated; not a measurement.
{"formula": "V3PN", "space_group": "Cmcm", "property": "surface energy and work function", "of": {"face": "(1 0 0)", "termination": "V3PN, with V3PN at 1.55 Å beneath it as cut"}, "method": {"name": "r²SCAN on a slab", "program": "dft", "known_error": "In our r²SCAN tests, work functions were 0.2 eV too low on average and up to 0.7 (37 faces of 16 crystals), and five elements' mean surface energies within 21% of measurement; compounds' are untested."}, "notes": ["The surface stress is rough: in our test on one face of a metal, it went from 0.8 to 1.9 N/m with the mesh and the thickness.", "The cut breaks 45.2 V–V (2.78 to 3.10 Å), 16.9 V–P (2.34 to 2.41 Å) and 11.3 V–N (2.06 Å) bonds per nm², for the two new faces together.", "The slab is bare and stoichiometric. A learned potential (PET-OMat) chose its cut and starting positions, from which r²SCAN relaxed it. A reconstruction may have been missed, and no other thickness was tried."], "values": {"surface_energy_J_per_m2": 2.41, "work_function_eV": 3.91, "tensile_surface_stress_averaged_over_directions_N_per_m": 0.0, "outer_atoms_move_out_from_slab_middle_A": {"V": -0.21, "P": 0.22, "N": -0.09}}, "structure": {"cell": {"a": 3.1, "b": 9.652, "c": 7.338}, "sites": [["V", "4c", 0, 0.0661, 0.25], ["V", "8f", 0, 0.3654, 0.0508], ["P", "4c", 0, 0.748, 0.25], ["N", "4a", 0, 0, 0]], "relaxed_in": "r²SCAN", "starting_structure": "a calculated one from the Materials Project", "slab": {"atoms": 70, "thickness_A": 10.8, "surface_cell": {"a": 7.34, "b": 9.65, "gamma": 90.0}}}, "ground_state": {"method": "r²SCAN", "program": "dft", "energy_above_hull_meV_per_atom": 17, "magnetic_order": "none"}, "run_times": {"this_property": ["The learned potential PET-OMat, first guess at the structure, which DFT may not use (10 atoms): 9 s on 4 vCPUs (AMD EPYC).", "The learned potential PET-OMat, screening and relaxations of candidate slabs, 3 runs (at most 112 atoms): from 33 s (1 face) to 5.0 min (13 faces) on 16 vCPUs (AMD EPYC), summing to 6.5 min.", "r²SCAN relaxation in a fixed cell, 3 runs (cell with vacuum): from 49 s (50 atoms, 30 k-points, 6 steps) to 1.9 min (70 atoms, 20 k-points, 8 steps) on 16 vCPUs, summing to 3.8 min.", "r²SCAN single point, 5 runs: from 20 s (10 atoms, 1,782 k-points) to 71 s (70 atoms, 48 k-points, cell with vacuum) on 16 vCPUs, summing to 4.3 min.", "r²SCAN single point (10 atoms, 2,160 k-points): 97 s on 4 vCPUs (Intel Xeon Platinum 8488C).", "Together these used 4.0 vCPU-hours.", "These runs were for 3 cuts of its faces together."]}}